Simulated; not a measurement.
{"formula": "CsCaPdF6", "space_group": "Imma", "property": "effective masses", "method": {"name": "r²SCAN without spin–orbit coupling or phonons, as the bare bands' conductivity masses, averaged over each edge's carriers at 300 K", "program": "The DFT code and BoltzTraP2 26.3.1"}, "notes": ["A carrier's mass is the harmonic mean over directions.", "The distance to the next band is the least at one k-point, among the states within 0.1 eV of the edge.", "The moments are held in their order, which a real crystal may have lost at 300 K. Another order, even of nearly the same energy, can halve or double a heavy mass.", "Values are capped at 50 mₑ. A heavier mass is only rough, and the interpolation's noise can make it far too light.", "Coordinates of k are in the reciprocal axes of the conventional cell.", "The remaining notes are on the crystal's structure and ground state.", "r²SCAN can choose the wrong magnetic order, or give one to a crystal that really has none."], "caution": "Some of these results are doubtful; see the notes after them.", "values": {"electron_mass_mₑ": 4.4, "electron_masses_by_direction_mₑ": {"along c": 2.8, "along a": 4.8, "along b": 9.1}, "electron_density_of_states_mass_mₑ": 8.7, "effective_density_of_conduction_states_at_300_K_per_cm3": 6.4e+20, "conduction_bottom_at": "near k = (0.42, 0.5, 0.5)", "distance_to_the_next_conduction_band_of_its_spin_eV": 0.04, "hole_mass_mₑ": 2.7, "hole_masses_by_direction_mₑ": {"along b": 0.92, "along c": "over 50", "along a": "over 50"}, "hole_density_of_states_mass_mₑ": 11, "effective_density_of_valence_states_at_300_K_per_cm3": 8.6e+20, "valence_top_at": "zone-boundary point k = (0.5, 0.5, 0)", "distance_to_the_next_valence_band_of_its_spin_eV": 0.84}, "structure": {"cell": {"a": 7.6, "b": 8.004, "c": 10.204}, "sites": [["Cs", "4e", 0, 0.25, 0.6491], ["Ca", "4c", 0.25, 0.25, 0.25], ["Pd", "4a", 0, 0, 0], ["F", "4e", 0, 0.25, 0.3584], ["F", "4e", 0, 0.25, 1.0728], ["F", "16j", 0.1827, -0.0125, 0.1349]], "relaxed_in": "r²SCAN", "starting_structure": "a calculated one from the Alexandria database"}, "ground_state": {"method": "r²SCAN", "program": "dft", "energy_above_hull_meV_per_atom": 53, "magnetic_order": "antiferromagnetic"}, "notes_on_the_results": {"notes": ["Holes, whose edge lies at the zone-boundary point k = (0.5, 0.5, 0): 0.92 mₑ along b, 70 along c and 140 along a, with a harmonic mean of 2.70. Their density-of-states mass, with all bands and valleys, is 10.5 mₑ. At the edge's own wavevector, the next band of its spin lies 0.97 eV lower. Among the states within 0.1 eV of the edge, that vertical distance falls to about 0.84 eV.", "HSE06 puts the conduction bottom at zone-boundary point k = (0, 0, 1), so the electrons' masses may differ from these.", "HSE06 puts the valence top at zone-boundary point k = (0, 0.5, 0.5), so the holes' masses may differ from these.", "The gap of these bands, 1.41 eV, is well under HSE06's, 3.15, so their edges may be other states than the real ones, or have other shapes.", "The remaining notes are on the crystal's structure and ground state.", "The crystal's relaxation moved far from the starting structure.", "Without a U, the gap in r²SCAN of a compound with moments on an open d shell can be several times too narrow."], "on_the_method": {"known_error": "We have no test on magnets or on bands as narrow as its electrons', whose masses depend strongly on the functional, and whose real carriers often hop as small polarons."}}, "run_times": {"this_property": ["r²SCAN single point with band energies, 6 runs (18 atoms, 5×5×5 k-mesh, spin-polarised): from 21 s (bands at 270 k-points) to 68 s (bands at 320 k-points) on 16 vCPUs, summing to 3.9 min.", "BoltzTraP2, band interpolation and Boltzmann transport (18 atoms, 6 bands, 580 irreducible k-points): 6 s on 4 vCPUs (AMD EPYC).", "Together these used 63 vCPU-minutes."]}}